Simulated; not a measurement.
{"property": "XPS core-level shifts at a defect", "host": "bulk hexagonal BN", "formula": "BN", "space_group": "P6_3/mmc", "defect": "B on a site of N", "symbol": "B_N(-2)", "charge": -2, "series": ["Core-level shifts of the host's atoms around native defects in bulk hexagonal BN"], "method": "Every value is calculated by DFT, and not measured, in the plane-wave PAW program VASP 6.6.1. The cell has 168 sites, on the measured lattice (Wyckoff, Crystal Structures, volume 1, 1963), with one mean-value k-point, a cutoff of 410 eV and the PAW files B_GW and N. The start is the lowest state of this charge in an earlier search of many sites, shapes and spins, in r²SCAN and HSE06. Its relaxation is in the meta-GGA r²SCAN, as a closed shell. That state's bonds, charges and core levels are used to choose at most three atoms, within 5.5 Å of the defect. On that structure, r²SCAN, the screened hybrid HSE06 and the GGA PBEsol give each one's binding energy as the difference of two total energies (ΔSCF), without and with a whole core hole. Its electron leaves the cell, the valence electrons relax, and the atoms and the other core electrons are held. The hole has no spin, and there is no spin–orbit coupling. Such an energy holds a constant of the PAW file, so only its shift is given, from a reference in the same supercell. Our own code aligns each cell with the perfect one by its far atoms' core levels, and takes out the potential of a charged defect's images, as Kumagai and Oba's point charges (Phys. Rev. B 89, 195205) in the crystal's calculated static permittivity. Bader charges are from critic2, with the smooth valence density summed in the whole density's basins, so they can differ from all-electron ones. The warm-ups start from neutral atoms' density, which in a charged cell draws a harmless warning from VASP's mixer (BRMIX).", "definitions": "A positive shift is to a higher binding energy. It's that between two peaks of one sample, with one Fermi level, in the limit of few defects. A defect that moves the Fermi level also moves all the peaks together, which isn't counted. A charged defect's own potential is counted, with no screening by free carriers or by a nearby defect of the other sign. The initial-state part is from the Kohn–Sham core level in the ground state, and the screening part is the rest, which is negative where the electrons screen the hole better than at the reference. The final state is the one that an SCF with a closed shell reached, and there are no satellites, widths or intensities. Few atoms lie beside a dilute defect, so a shift doesn't show that its peak could be seen. A small v is a vacancy.", "lab_check": "This method missed its lab check, whose mark was a mean miss of 25%. On 36 shifts of a host's atom with one or two known bonds changed, r²SCAN's mean miss was 0.63 eV, or 56% of the measured shifts' mean size (59% in HSE06 and 52% in PBEsol). Of the 34 that were measured at 0.3 eV or more, it gave 33 the right sign and 1 almost no shift, but it gave the smaller shift of Si–H in silicon the wrong sign. All are lines of O, C, Si, Ge or As, so no metal's line was checked, and none was measured at a lone defect in a bulk crystal. They are of the same bond at a surface, at an interface or in a film, where its strain, screening and charge differ. Our shift was too large in 13 of the 14 where our defect was charged (mostly O–H), and too small in 15 of the 22 where it was neutral. On 6 shifts between two forms of a guest, mostly in heavily doped or implanted samples, r²SCAN's mean miss was 2.55 eV (89%), with every sign right. Most of that miss is from two shifts in SiO₂ between forms of opposite charge, which it made about 2.5 times too large.", "known_error": "In our tests in r²SCAN, a cell about twice as large moved 35 shifts at 16 charged defects by a mean 0.02 eV (1.5% of their mean size) and at most 0.08, and 12 shifts at 6 neutral ones by a mean 0.04 eV (6%) and at most 0.15, at a deep defect in silicon. A cutoff of 600 eV with harder PAW files for the light elements moved 20 shifts by a mean 0.01 eV (0.7%). Like atoms' core levels in the perfect cells differ by up to 0.04 eV, and mostly by under 0.01, so a shift of under 0.1 eV means little. Searching 61 defects again, with three times the random moves, found a lower state at 7 of their 183 stable charges (4%).", "notes": ["In our test on one pair of gas molecules, the frozen core of this PAW file for B made the B 1s shift 7% larger than all-electron ΔSCF's in PySCF."], "lines": [{"line": "B 1s", "atom": "B1", "which": "part of the defect itself, on no site of B's own or sharing one", "neighbours_in_r²SCAN": "4 B at 1.59 to 1.87 Å", "Bader_charge_in_r²SCAN_e": 0.78, "against": "the line of B in the perfect crystal", "shift_eV": {"r²SCAN": -8.75, "HSE06": -8.86, "PBEsol": -8.15}, "agreement_between_methods": "The three methods agree on the sign. They span 0.71 eV, or 8% of their mean size.", "parts_in_r²SCAN_eV": {"initial_state": -7.93, "screening": -0.82}, "alignment_and_images_included_in_r²SCAN_eV": -1.4, "reference_sites_in_r²SCAN": [{"neighbours": "3 N at 1.45 Å", "Bader_charge_e": 2.22}]}, {"line": "N 1s", "atom": "N14", "which": "of the N at and around the defect, the one with the largest initial-state shift, which is on or near a site of its own, 2.8 Å from the nearest part of the defect", "neighbours_in_r²SCAN": "3 B at 1.42 to 1.55 Å", "Bader_charge_in_r²SCAN_e": -2.2, "against": "the line of N in the perfect crystal", "shift_eV": {"r²SCAN": -2.63, "HSE06": -2.65, "PBEsol": -2.51}, "agreement_between_methods": "The three methods agree on the sign. They span 0.14 eV, or 5% of their mean size.", "parts_in_r²SCAN_eV": {"initial_state": -2.43, "screening": -0.2}, "alignment_and_images_included_in_r²SCAN_eV": -1.32, "reference_sites_in_r²SCAN": [{"neighbours": "3 B at 1.45 Å", "Bader_charge_e": -2.22}]}], "structure_in_r²SCAN": {"shape": "One B lies 0.87 Å from a 3-fold site of N, with 4 B at 1.59 to 1.87 Å.", "largest_force_eV_per_Å": 0.03, "triplet_above_the_closed_shell_at_this_structure_and_k_point_eV": 2.9, "nearest_and_most_shifted_atoms": {"columns": "atom, x, y and z (Å from the defect's middle), Bader charge (e), and initial-state shift (eV; B 1s and N 1s) from its own site in the perfect crystal, or for one of the defect's own atoms from its reference", "rows": ["B1 0.000 0.000 0.000 +0.78 -7.93", "B2 0.000 -1.485 0.564 +0.95 -3.51", "B3 -1.287 0.743 0.564 +0.95 -3.52", "B4 1.287 0.743 0.564 +0.95 -3.52", "B5 -0.003 -0.017 -1.873 +1.76 -2.50", "N6 -1.264 -2.202 0.823 -2.23 -2.01", "N7 1.265 -2.202 0.823 -2.23 -2.02", "N8 1.278 2.195 0.826 -2.23 -2.02", "N9 -1.277 2.195 0.826 -2.23 -2.02", "N10 -2.541 0.007 0.824 -2.23 -2.02", "N11 2.542 0.007 0.823 -2.23 -2.02", "N12 1.265 0.713 -2.391 -2.20 -2.43", "N13 -1.271 0.713 -2.389 -2.20 -2.43", "N14 -0.003 -1.481 -2.384 -2.20 -2.43", "B15 0.000 2.881 0.829 +2.21 -1.66", "B16 -2.497 -1.441 0.824 +2.21 -1.66"]}, "primitive_cell_Å": ["2.5040 0.0000 0.0000", "-1.2520 2.1685 0.0000", "0.0000 0.0000 6.6610"], "supercell_matrix": [[-2, 3, -1], [-2, 3, 1], [5, 3, -1]], "nearest_image_Å": 12.8}, "run_times": ["r²SCAN relaxation in VASP, with core levels and a triplet's single point (168 atoms): 239 s on 16 vCPUs (AMD EPYC).", "r²SCAN relaxation of the perfect cell in VASP, with core levels (168 atoms): 107 s on 16 vCPUs (AMD EPYC).", "r²SCAN single point in VASP, and its Bader charges in critic2, 2 runs (168 atoms): 136 to 213 s each on 16 vCPUs (AMD EPYC).", "r²SCAN single points without a core hole and with each, in VASP, from a semilocal warm-up, 3 runs (168 atoms): 369 to 498 s each on 16 vCPUs (AMD EPYC, Intel Xeon).", "HSE06 single point without a core hole, in VASP, from a semilocal warm-up, 2 runs (168 atoms): 426 to 569 s each on 16 vCPUs (AMD EPYC, Intel Xeon).", "HSE06 single point with a core hole, in VASP, from a semilocal warm-up, 4 runs (168 atoms): 361 to 524 s each on 16 vCPUs (AMD EPYC).", "PBEsol single points without a core hole and with each, in VASP, from a semilocal warm-up, 3 runs (168 atoms): 134 to 194 s each on 16 vCPUs (AMD EPYC).", "PBEsol single point without a core hole, in VASP, from a semilocal warm-up (168 atoms): 57 s on 16 vCPUs (AMD EPYC)."]}